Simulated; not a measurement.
{"formula": "LaFeCoSi2", "space_group": "I-4m2", "property": "Bader charges", "method": {"name": "r²SCAN, with Bader's analysis of the density", "program": "our DFT code", "known_error": "In our tests on over 100 crystals, our DFT code's and VASP's mean charges of an element differed by 0.01 e in the median, and by about 0.3 e at most, in perchlorates, where our DFT code's match a calculation with all the electrons."}, "notes": ["A Bader charge is not an oxidation state: in a salt it's usually smaller, and in an alloy it also counts how the atoms share the space.", "Our own script averages the atoms' charges, and gives any maximum of the density on a bond between two like atoms of a non-metal or metalloid to those atoms.", "Electrons between the atoms, as in an electride, count as an atom's unless the density has a maximum there.", "The remaining notes are on the crystal's structure and ground state.", "r²SCAN puts the magnetic metals Cr, Fe and Co too low in energy beside many of their compounds, so one that has been made can seem unstable, most of all where that element is among its competing phases.", "r²SCAN can give a metal moments that are too large, or that the real one lacks, and can choose the wrong order."], "structure": {"cell": {"a": 4.032, "c": 10.085}, "sites": [["La", "2a", 0, 0, 0], ["Fe", "2c", 0, 0.5, 0.25], ["Co", "2d", 0, 0.5, 0.75], ["Si", "4e", 0, 0, 0.359]], "relaxed_in": "r²SCAN", "starting_structure": "a calculated one from the Open Quantum Materials Database"}, "values": {"mean_charges_e": {"La": 1.51, "Fe": -0.3, "Co": -0.49, "Si": -0.36}, "mean_basin_volumes_Å3": {"La": 20.2, "Fe": 13.8, "Co": 14.1, "Si": 16.9}}, "ground_state": {"method": "r²SCAN", "program": "our DFT code", "energy_above_hull_meV_per_atom": 34, "magnetic_order": "antiferromagnetic"}, "run_times": {"this_property": ["Our DFT code, r²SCAN single point with Bader charges (10 atoms, 576 k-points, spin-polarised): 51 s on 16 vCPUs (AMD EPYC)."]}}